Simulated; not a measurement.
{"formula": "YSc4Ga5", "space_group": "P4/mmm", "property": "electric field gradients and quadrupole couplings", "method": {"name": "r²SCAN", "program": "dft", "known_error": "In our tests on 74 crystals, 83 quadrupole couplings of various elements lay typically 10% from the measured ones, and within 25% four times in five, though small ones can be far off."}, "notes": ["The gradients are for atoms at rest. Vzz is the tensor's principal value of largest size. A coupling is the size of eQVzz/h, for the isotope's tabulated quadrupole moment Q (Stone, IAEA, INDC(NDS)-0833, 2021). A site's number counts its element's sites in the structure's order."], "caution": "Some of these results are doubtful; see the notes after them.", "structure": {"cell": {"a": 3.393, "c": 16.859}, "sites": [["Y", "1a", 0, 0, 0], ["Sc", "2g", 0, 0, 0.2095], ["Sc", "2g", 0, 0, 0.4034], ["Ga", "1d", 0.5, 0.5, 0.5], ["Ga", "2h", 0.5, 0.5, 0.1139], ["Ga", "2h", 0.5, 0.5, 0.3068]], "relaxed_in": "r²SCAN", "starting_structure": "a calculated one from the Alexandria database"}, "values": {"sites": {"Y": {"Vzz_1e21_V_per_m2": -1.76, "asymmetry": 0.0}, "Sc1": {"Vzz_1e21_V_per_m2": 0.22, "asymmetry": 0.0, "isotope": "45Sc", "quadrupole_coupling_size_MHz": 1.19, "highest_NQR_line_MHz": 0.256}, "Sc2": {"Vzz_1e21_V_per_m2": -0.13, "asymmetry": 0.0, "isotope": "45Sc", "quadrupole_coupling_size_MHz": 0.689, "highest_NQR_line_MHz": 0.148}, "Ga1": {"Vzz_1e21_V_per_m2": 0.58, "asymmetry": 0.0, "Vzz_axis": "along c", "isotope": "69Ga", "quadrupole_coupling_size_MHz": 2.39, "highest_NQR_line_MHz": 1.2}, "Ga2": {"Vzz_1e21_V_per_m2": -1.12, "asymmetry": 0.0, "Vzz_axis": "along c", "isotope": "69Ga", "quadrupole_coupling_size_MHz": 4.61, "highest_NQR_line_MHz": 2.31}, "Ga3": {"Vzz_1e21_V_per_m2": 0.79, "asymmetry": 0.0, "Vzz_axis": "along c", "isotope": "69Ga", "quadrupole_coupling_size_MHz": 3.26, "highest_NQR_line_MHz": 1.63}}}, "ground_state": {"method": "r²SCAN", "program": "dft", "energy_above_hull_meV_per_atom": 74, "magnetic_order": "none"}, "notes_on_the_results": {"notes": ["By Löwdin's projections, Ga1's p orbital along the axis of Vzz holds 0.81 electrons, and the two across it 0.84 each on average; Ga2's p orbital along the axis of Vzz holds 0.82 electrons, and the two across it 0.79 each on average; Ga3's p orbital along the axis of Vzz holds 0.81 electrons, and the two across it 0.84 each on average. These counts move charge from anions to cations, so they compare only between sites with like neighbours, and to about 0.03 electron. In our tests an imbalance of under 0.2 electron followed the gradient poorly.", "At Y, Sc1 and Sc2, a coarser mesh of k-points may change the gradient by up to a quarter, or by 0.04 × 10²¹ V/m² where it is small."]}, "run_times": {"this_property": ["r²SCAN single point with electric field gradients, 2 runs (10 atoms): 10 s (1,014 k-points) and 18 s (2,028 k-points) on 16 vCPUs (AMD EPYC).", "r²SCAN single point (10 atoms, 484 k-points): 25 s on 4 vCPUs (AMD EPYC).", "Together these used 9.1 vCPU-minutes."]}}